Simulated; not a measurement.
{"formula": "KSbIF3", "space_group": "P-1", "property": "band gap", "method": {"name": "HSE06, without phonons or spin–orbit coupling, but for the values that name the coupling", "program": "dft"}, "notes": ["HSE06's band edges were sought on its k-mesh, at points where the ground state's bands lie at or near their edges, and where its own levels pointed to a narrower gap. So a place that symmetry doesn't fix is usually taken from those bands, and is only rough.", "The change that spin–orbit coupling makes to the gap is from HSE06 made self-consistent with it.", "Coordinates of k are in the reciprocal axes of the conventional cell."], "values": {"band_gap_eV": 4.14, "gap_type": "indirect", "valence_top_at": "near k = (0.2, −0.17, 0.38)", "conduction_bottom_at": "zone-boundary point k = (0, 0.5, −0.5)", "least_direct_gap_eV": 4.2, "least_direct_gap_at": "near k = (−0.25, 0.15, 0.25)", "band_gap_with_spin_orbit_eV": 3.9, "gap_type_with_spin_orbit": "indirect, but nearly direct", "least_direct_gap_with_spin_orbit_eV": 3.93}, "structure": {"cell": {"a": 4.441, "b": 7.738, "c": 9.194, "alpha": 109.52, "beta": 101, "gamma": 105.24}, "sites": [["K", "2i", 0.0221, 0.188, 0.3733], ["Sb", "2i", 0.2925, 0.6739, 0.2175], ["I", "2i", 0.4357, 0.2683, 0.0856], ["F", "2i", 0.2264, 0.2353, 0.6865], ["F", "2i", 0.2914, 0.6367, 0.4204], ["F", "2i", 0.3895, 0.9589, 0.3247]], "relaxed_in": "r²SCAN", "starting_structure": "a calculated one from the Alexandria database"}, "ground_state": {"method": "r²SCAN", "program": "dft", "energy_above_hull_meV_per_atom": 0, "band_gap_eV": 3.63, "band_gap_with_spin_orbit_eV": 3.4, "magnetic_order": "none"}, "notes_on_the_results": {"on_the_method": {"known_error": "In our tests on ten ionic halides to which it gave 4 to 6 eV, HSE06 was 1.1 to 2.6 eV narrower than the measured band gap."}}, "run_times": {"this_property": ["HSE06 single point with band energies, 2 runs (12 atoms): 23 s (16 k-points, bands at 4 k-points) and 33 s (24 k-points, bands at 9 k-points) on 16 vCPUs (Intel Xeon).", "HSE06+SOC single point with band energies (12 atoms, 16 k-points, bands at 4 k-points): 2.6 min on 16 vCPUs (Intel Xeon).", "Together these used 57 vCPU-minutes."]}}